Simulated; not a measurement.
{"formula": "MgMnSe2", "space_group": "R-3m", "property": "magnetic ground state among collinear orders", "method": {"name": "r²SCAN", "program": "dft", "known_error": "On insulators without a U in our tests, it told rightly whether a magnet has a net moment or is an antiferromagnet in 124 of 135, missed measured ordered moments by 0.4 μB on average, and gave an order to 9 of 22 that really have none. Its competing phases and elements may have used any of our builds. Put on one zero, their energies agreed within 0.13 meV per atom in nine of ten, but about one magnetic run in fifty ended in another state."}, "notes": ["The moments are spins alone, and a site's is that within a sphere whose radius is about 0.4 of its atom's shortest bond."], "caution": "Some of these results are doubtful; see the notes after them.", "values": {"magnetic_order": "antiferromagnetic", "kind_of_order_is_decided_in_this_method": true, "net_moment_μB_per_formula_unit": 0.0, "site_moments_μB": {"Mn": [4.44, -4.44]}, "list_of_orders": [{"order": "the ground state's order (spins opposed in 2/3 of the Mn–Mn pairs at 3.87 Å and 1/3 at 6.69 Å)", "energy_meV_per_magnetic_atom": -21}, {"order": "spins opposed in 2/3 of the Mn–Mn pairs at 3.87 Å and half at 6.69 Å", "energy_meV_per_magnetic_atom": -17.1}, {"order": "spins opposed in none of the Mn–Mn pairs at 3.87 Å and half at 6.69 Å", "energy_meV_per_magnetic_atom": -15.8}, {"order": "spins opposed in 2/3 of the Mn–Mn pairs at 3.87 Å and 2/3 at 6.69 Å", "energy_meV_per_magnetic_atom": -11.0}, {"order": "parallel spins", "energy_meV_per_magnetic_atom": 0}]}, "structure": {"cell": {"a": 3.865, "c": 18.921}, "sites": [["Mg", "3a", 0, 0, 0], ["Mn", "3b", 0, 0, 0.5], ["Se", "6c", 0, 0, 0.2495]], "relaxed_in": "r²SCAN", "starting_structure": "a calculated one from the Alexandria database"}, "ground_state": {"method": "r²SCAN", "program": "dft", "energy_above_hull_meV_per_atom": 37}, "notes_on_the_results": {"notes": ["By their coarse meshes of k-points, the list's energies can be several meV off.", "Another structure of this formula, one built by analogy with a form of MgZnSe₂, in space group Pna2_1, lies 31 meV per atom below the crystal.", "Spins are opposed in 2/3 of the Mn–Mn pairs at 3.87 Å. The spins form (110) layers 1.9 Å apart, two up and two down.", "This is the lowest state found from six collinear starts. The list's distances and energies, per Mn, are from rougher runs with fewer k-points, on the structure relaxed from parallel spins. With the full k-points, and relaxed only where that promised a gain, this state lies 21 meV per Mn below parallel spins. Relaxing this order promised next to no gain, so its structure is the one to which the parallel start relaxed.", "By our own fit to the orders' energies, the couplings compete. So a non-collinear order, which this search leaves out, is likely to be lower.", "Without a U, the gap in r²SCAN of a compound with moments on an open d shell can be several times too narrow."]}}